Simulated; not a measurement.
{"material": "amorphous Si₀.₉P₀.₁O₁.₇₆N₀.₂ on GaN", "family": "amorphous insulators on GaN and silicon carbide", "design": {"channel": "GaN", "host": "Si", "guest": "P", "share": 0.1, "nitrogen": 0.1}, "what": "one periodic stack of amorphous Si₀.₉P₀.₁O₁.₇₆N₀.₂ and GaN(0001), with two interfaces", "formula": "Ga120H18N128O81P4Si37", "method": "Quenched from the melt with the learned potential PET-MAD, and partly relaxed in r²SCAN with the channel's inner planes held. The barriers use this stack's line-up, HSE06 edges for the channel, and dielectric-dependent PBE0 edges for the vibrating glass. The channel is two mirrored halves, whose backs are capped with hydrogen and face each other across a gap.", "check_against_measurements": {"summary": "Barriers for holes were compared with 18 photoemission values from three groups, mostly of simple oxides on GaN. A change of insulator within one group's values was 0.63 eV off, against 1.03 eV for predicting no change, but among the metal oxides alone it was hardly better than predicting no change. Barriers for electrons failed the same check (1.6 eV off, no better than no change), and oxynitrides, the interface's own dipole and the other properties are unchecked.", "properties": {"barrier for holes": {"bar": "missed, with an error in a change of 0.63 eV, where 0.5 was allowed and predicting no change gives 1.03", "least_change_taken_as_resolved": "0.65 eV"}}, "failed": {"barrier for electrons": "an error in a change of 1.63 eV, against a bar of 0.50 and 1.60 for predicting no change"}}, "known_limit": "Against 12 measured cases on GaN and SiC, ten of this method's conduction edges were within about 0.8 eV, as often high as low. MgO's was about 3 eV too low, and that of an oxide of Al and Ti 1.5 eV too high. So a change in the barrier for electrons between insulators was no better than predicting none.", "caveats": ["By our own rule, a cell is partly crystallised if its cations' strongest Bragg peak is over half a perfect crystal's. Glassy ones have 0.15 to 0.4 of it, and some lie between.", "The hybrid's gaps of these glasses can miss those of real films by about 2 eV either way. Silica's is 9.9 eV against a measured 8.9 (Afanas'ev and Stesmans, 2000), and MgO's barriers on GaN are 2.3 eV for holes and 0.1 for electrons, against a measured 1.2 and 2.8 (Supardan and colleagues, 2019)."], "against_photoemission": "This very pair wasn't compared. In the check's SiO₂ on GaN, the barrier for holes is within 0.1 eV of the median of 2 series of measurements (whose values span 1.2 eV). Nitrogen moves the valence edge, and this design may miss by another amount.", "quench_ps": 13.8, "partly_crystallised": false, "strongest_bragg_peak_of_the_cations": 0.236, "barriers_ev": {"electrons": 3.39, "holes": 1.948}, "r2scan_gap_at_one_k_point_ev": 0.005, "largest_force_left_ev_angstrom": 0.102, "structure_from_learned_potential": {"lattice_angstrom": [[9.567, 5.524, 0.0], [-9.567, 5.524, 0.0], [0.0, 0.0, 47.391]], "sites_fractional": [["Ga", 0.0007, 0.5034, 0.5931], ["Ga", 0.1716, 0.8351, 0.5895], ["Ga", 0.0049, 0.0012, 0.5905], ["Ga", 0.1629, 0.3329, 0.5923], ["Ga", 0.3411, 0.6671, 0.5942], ["Ga", 0.3377, 0.1736, 0.5914], ["Ga", 0.498, 0.5119, 0.5906], ["Ga", 0.6705, 0.8336, 0.5912], ["Ga", 0.5076, 0.0021, 0.5912], ["Ga", 0.6697, 0.336, 0.591], ["Ga", 0.8409, 0.6695, 0.592], ["Ga", 0.8325, 0.1644, 0.5922], ["N", 0.169, 0.6672, 0.5783], ["N", 0.3418, 0.0076, 0.5785], ["N", 0.1714, 0.1707, 0.578], ["N", 0.324, 0.4968, 0.5769], ["N", 0.5028, 0.8345, 0.578], ["N", 0.501, 0.3418, 0.5795], ["N", 0.6743, 0.6694, 0.5781], ["N", 0.8397, 0.0018, 0.5777], ["N", 0.6675, 0.1677, 0.5775], ["N", 0.8339, 0.5005, 0.5778], ["N", 0.006, 0.8356, 0.5771], ["N", 0.9964, 0.3336, 0.5793], ["Ga", 0.1669, 0.6658, 0.5376], ["Ga", 0.335, 0.0013, 0.5371], ["Ga", 0.1673, 0.1677, 0.5372], ["Ga", 0.3313, 0.4997, 0.5369], ["Ga", 0.4996, 0.8326, 0.5374], ["Ga", 0.5001, 0.3348, 0.5376], ["Ga", 0.6684, 0.6674, 0.5373], ["Ga", 0.8341, 0.0004, 0.5372], ["Ga", 0.6669, 0.1664, 0.537], ["Ga", 0.834, 0.5003, 0.5373], ["Ga", 0.0003, 0.8333, 0.5367], ["Ga", 0.9994, 0.3336, 0.538], ["N", 0.0, 0.5, 0.5237], ["N", 0.1667, 0.8333, 0.5237], ["N", 0.0, 0.0, 0.5237], ["N", 0.1667, 0.3333, 0.5237], ["N", 0.3333, 0.6667, 0.5237], ["N", 0.3333, 0.1667, 0.5237], ["N", 0.5, 0.5, 0.5237], ["N", 0.6667, 0.8333, 0.5237], ["N", 0.5, 0.0, 0.5237], ["N", 0.6667, 0.3333, 0.5237], ["N", 0.8333, 0.6667, 0.5237], ["N", 0.8333, 0.1667, 0.5237], ["Ga", 0.0, 0.5, 0.4824], ["Ga", 0.1667, 0.8333, 0.4824], ["Ga", 0.0, 0.0, 0.4824], ["Ga", 0.1667, 0.3333, 0.4824], ["Ga", 0.3333, 0.6667, 0.4824], ["Ga", 0.3333, 0.1667, 0.4824], ["Ga", 0.5, 0.5, 0.4824], ["Ga", 0.6667, 0.8333, 0.4824], ["Ga", 0.5, 0.0, 0.4824], ["Ga", 0.6667, 0.3333, 0.4824], ["Ga", 0.8333, 0.6667, 0.4824], ["Ga", 0.8333, 0.1667, 0.4824], ["N", 0.1667, 0.6667, 0.4689], ["N", 0.3333, 1.0, 0.4689], ["N", 0.1667, 0.1667, 0.4689], ["N", 0.3333, 0.5, 0.4689], ["N", 0.5, 0.8333, 0.4689], ["N", 0.5, 0.3333, 0.4689], ["N", 0.6667, 0.6667, 0.4689], ["N", 0.8333, 1.0, 0.4689], ["N", 0.6667, 0.1667, 0.4689], ["N", 0.8333, 0.5, 0.4689], ["N", 0.0, 0.8333, 0.4689], ["N", 1.0, 0.3333, 0.4689], ["Ga", 0.1667, 0.6667, 0.4276], ["Ga", 0.3333, 1.0, 0.4276], ["Ga", 0.1667, 0.1667, 0.4276], ["Ga", 0.3333, 0.5, 0.4276], ["Ga", 0.5, 0.8333, 0.4276], ["Ga", 0.5, 0.3333, 0.4276], ["Ga", 0.6667, 0.6667, 0.4276], ["Ga", 0.8333, 1.0, 0.4276], ["Ga", 0.6667, 0.1667, 0.4276], ["Ga", 0.8333, 0.5, 0.4276], ["Ga", 0.0, 0.8333, 0.4276], ["Ga", 1.0, 0.3333, 0.4276], ["N", 0.0, 0.5, 0.4141], ["N", 0.1667, 0.8333, 0.4141], ["N", 0.0, 0.0, 0.4141], ["N", 0.1667, 0.3333, 0.4141], ["N", 0.3333, 0.6667, 0.4141], ["N", 0.3333, 0.1667, 0.4141], ["N", 0.5, 0.5, 0.4141], ["N", 0.6667, 0.8333, 0.4141], ["N", 0.5, 0.0, 0.4141], ["N", 0.6667, 0.3333, 0.4141], ["N", 0.8333, 0.6667, 0.4141], ["N", 0.8333, 0.1667, 0.4141], ["Ga", 0.0, 0.5, 0.3728], ["Ga", 0.1667, 0.8333, 0.3728], ["Ga", 0.0, 0.0, 0.3728], ["Ga", 0.1667, 0.3333, 0.3728], ["Ga", 0.3333, 0.6667, 0.3728], ["Ga", 0.3333, 0.1667, 0.3728], ["Ga", 0.5, 0.5, 0.3728], ["Ga", 0.6667, 0.8333, 0.3728], ["Ga", 0.5, 0.0, 0.3728], ["Ga", 0.6667, 0.3333, 0.3728], ["Ga", 0.8333, 0.6667, 0.3728], ["Ga", 0.8333, 0.1667, 0.3728], ["N", 0.1667, 0.6667, 0.3593], ["N", 0.3333, 1.0, 0.3593], ["N", 0.1667, 0.1667, 0.3593], ["N", 0.3333, 0.5, 0.3593], ["N", 0.5, 0.8333, 0.3593], ["N", 0.5, 0.3333, 0.3593], ["N", 0.6667, 0.6667, 0.3593], ["N", 0.8333, 1.0, 0.3593], ["N", 0.6667, 0.1667, 0.3593], ["N", 0.8333, 0.5, 0.3593], ["N", 0.0, 0.8333, 0.3593], ["N", 1.0, 0.3333, 0.3593], ["H", 0.3333, 1.0, 0.3378], ["H", 0.1667, 0.1667, 0.3378], ["H", 0.3333, 0.5, 0.3378], ["H", 0.5, 0.8333, 0.3378], ["H", 0.6667, 0.6667, 0.3378], ["H", 0.6667, 0.1667, 0.3378], ["H", 0.8333, 0.5, 0.3378], ["H", 0.0, 0.8333, 0.3378], ["H", 1.0, 0.3333, 0.3378], ["Ga", 0.0002, 0.5079, 0.0008], ["Ga", 0.17, 0.8378, 0.0014], ["Ga", 0.0053, 0.0061, 0.9965], ["Ga", 0.162, 0.3398, 0.9993], ["Ga", 0.3409, 0.6663, 0.9986], ["Ga", 0.3328, 0.1652, 0.0058], ["Ga", 0.493, 0.4913, 0.9974], ["Ga", 0.6659, 0.8433, 0.9935], ["Ga", 0.4988, 0.0025, 0.0002], ["Ga", 0.6748, 0.3346, 0.0013], ["Ga", 0.8366, 0.677, 0.9968], ["Ga", 0.8334, 0.1665, 0.0003], ["N", 0.1726, 0.6672, 0.0126], ["N", 0.3336, 0.9983, 0.0159], ["N", 0.1653, 0.1731, 0.0133], ["N", 0.3339, 0.4969, 0.0133], ["N", 0.5026, 0.8365, 0.0125], ["N", 0.5065, 0.3354, 0.0139], ["N", 0.6616, 0.6677, 0.0081], ["N", 0.8353, 0.9978, 0.012], ["N", 0.6672, 0.1652, 0.0143], ["N", 0.8353, 0.5104, 0.0135], ["N", 0.0012, 0.8396, 0.0131], ["N", 0.9961, 0.3396, 0.0141], ["Ga", 0.1682, 0.6664, 0.0544], ["Ga", 0.3338, 0.9986, 0.0561], ["Ga", 0.164, 0.1669, 0.0546], ["Ga", 0.3334, 0.4992, 0.0543], ["Ga", 0.5015, 0.8338, 0.0536], ["Ga", 0.5022, 0.3353, 0.0551], ["Ga", 0.6661, 0.6677, 0.0524], ["Ga", 0.8333, 0.9984, 0.0533], ["Ga", 0.6668, 0.1659, 0.0549], ["Ga", 0.8341, 0.5023, 0.0546], ["Ga", 0.9996, 0.8346, 0.054], ["Ga", 0.9993, 0.334, 0.0548], ["N", 0.0, 0.5, 0.0683], ["N", 0.1667, 0.8333, 0.0683], ["N", 0.0, 0.0, 0.0683], ["N", 0.1667, 0.3333, 0.0683], ["N", 0.3333, 0.6667, 0.0683], ["N", 0.3333, 0.1667, 0.0683], ["N", 0.5, 0.5, 0.0683], ["N", 0.6667, 0.8333, 0.0683], ["N", 0.5, 0.0, 0.0683], ["N", 0.6667, 0.3333, 0.0683], ["N", 0.8333, 0.6667, 0.0683], ["N", 0.8333, 0.1667, 0.0683], ["Ga", 0.0, 0.5, 0.1096], ["Ga", 0.1667, 0.8333, 0.1096], ["Ga", 0.0, 0.0, 0.1096], ["Ga", 0.1667, 0.3333, 0.1096], ["Ga", 0.3333, 0.6667, 0.1096], ["Ga", 0.3333, 0.1667, 0.1096], ["Ga", 0.5, 0.5, 0.1096], ["Ga", 0.6667, 0.8333, 0.1096], ["Ga", 0.5, 0.0, 0.1096], ["Ga", 0.6667, 0.3333, 0.1096], ["Ga", 0.8333, 0.6667, 0.1096], ["Ga", 0.8333, 0.1667, 0.1096], ["N", 0.1667, 0.6667, 0.1231], ["N", 0.3333, 1.0, 0.1231], ["N", 0.1667, 0.1667, 0.1231], ["N", 0.3333, 0.5, 0.1231], ["N", 0.5, 0.8333, 0.1231], ["N", 0.5, 0.3333, 0.1231], ["N", 0.6667, 0.6667, 0.1231], ["N", 0.8333, 1.0, 0.1231], ["N", 0.6667, 0.1667, 0.1231], ["N", 0.8333, 0.5, 0.1231], ["N", 0.0, 0.8333, 0.1231], ["N", 1.0, 0.3333, 0.1231], ["Ga", 0.1667, 0.6667, 0.1644], ["Ga", 0.3333, 1.0, 0.1644], ["Ga", 0.1667, 0.1667, 0.1644], ["Ga", 0.3333, 0.5, 0.1644], ["Ga", 0.5, 0.8333, 0.1644], ["Ga", 0.5, 0.3333, 0.1644], ["Ga", 0.6667, 0.6667, 0.1644], ["Ga", 0.8333, 1.0, 0.1644], ["Ga", 0.6667, 0.1667, 0.1644], ["Ga", 0.8333, 0.5, 0.1644], ["Ga", 0.0, 0.8333, 0.1644], ["Ga", 1.0, 0.3333, 0.1644], ["N", 0.0, 0.5, 0.1779], ["N", 0.1667, 0.8333, 0.1779], ["N", 0.0, 0.0, 0.1779], ["N", 0.1667, 0.3333, 0.1779], ["N", 0.3333, 0.6667, 0.1779], ["N", 0.3333, 0.1667, 0.1779], ["N", 0.5, 0.5, 0.1779], ["N", 0.6667, 0.8333, 0.1779], ["N", 0.5, 0.0, 0.1779], ["N", 0.6667, 0.3333, 0.1779], ["N", 0.8333, 0.6667, 0.1779], ["N", 0.8333, 0.1667, 0.1779], ["Ga", 0.0, 0.5, 0.2192], ["Ga", 0.1667, 0.8333, 0.2192], ["Ga", 0.0, 0.0, 0.2192], ["Ga", 0.1667, 0.3333, 0.2192], ["Ga", 0.3333, 0.6667, 0.2192], ["Ga", 0.3333, 0.1667, 0.2192], ["Ga", 0.5, 0.5, 0.2192], ["Ga", 0.6667, 0.8333, 0.2192], ["Ga", 0.5, 0.0, 0.2192], ["Ga", 0.6667, 0.3333, 0.2192], ["Ga", 0.8333, 0.6667, 0.2192], ["Ga", 0.8333, 0.1667, 0.2192], ["N", 0.1667, 0.6667, 0.2327], ["N", 0.3333, 1.0, 0.2327], ["N", 0.1667, 0.1667, 0.2327], ["N", 0.3333, 0.5, 0.2327], ["N", 0.5, 0.8333, 0.2327], ["N", 0.5, 0.3333, 0.2327], ["N", 0.6667, 0.6667, 0.2327], ["N", 0.8333, 1.0, 0.2327], ["N", 0.6667, 0.1667, 0.2327], ["N", 0.8333, 0.5, 0.2327], ["N", 0.0, 0.8333, 0.2327], ["N", 1.0, 0.3333, 0.2327], ["H", 0.3333, 1.0, 0.2542], ["H", 0.1667, 0.1667, 0.2542], ["H", 0.3333, 0.5, 0.2542], ["H", 0.5, 0.8333, 0.2542], ["H", 0.6667, 0.6667, 0.2542], ["H", 0.6667, 0.1667, 0.2542], ["H", 0.8333, 0.5, 0.2542], ["H", 0.0, 0.8333, 0.2542], ["H", 1.0, 0.3333, 0.2542], ["N", 0.3283, 0.9553, 0.9127], ["O", 0.0845, 0.2228, 0.7304], ["Si", 0.3408, 0.854, 0.6446], ["O", 0.9888, 0.33, 0.83], ["Si", 0.8447, 0.415, 0.9423], ["Si", 0.0182, 0.7173, 0.9478], ["O", 0.9763, 0.5509, 0.9587], ["O", 0.7422, 0.655, 0.8209], ["O", 0.0925, 0.7816, 0.7802], ["O", 0.7415, 0.2296, 0.6724], ["Si", 0.7166, 0.1209, 0.6979], ["Si", 0.9063, 0.9753, 0.8832], ["N", 0.5212, 0.2594, 0.678], ["Si", 0.4721, 0.0477, 0.9312], ["Si", 0.6782, 0.984, 0.6447], ["O", 0.7763, 0.9502, 0.9023], ["Si", 0.8991, 0.0389, 0.7957], ["O", 0.0305, 0.1985, 0.9196], ["O", 0.1623, 0.4662, 0.785], ["Si", 0.6522, 0.9228, 0.9245], ["O", 0.9031, 0.9094, 0.809], ["O", 0.986, 0.515, 0.6308], ["Si", 0.546, 0.3859, 0.7539], ["N", 0.3379, 0.3396, 0.8658], ["Si", 0.1137, 0.4735, 0.8174], ["Si", 0.5249, 0.6294, 0.7453], ["O", 0.0901, 0.459, 0.7316], ["N", 0.6795, 0.9651, 0.6809], ["O", 0.9319, 0.3582, 0.9254], ["Si", 0.6155, 0.112, 0.8786], ["Si", 0.4004, 0.284, 0.6616], ["O", 0.2471, 0.6655, 0.9218], ["O", 0.4945, 0.0061, 0.857], ["O", 0.4923, 0.0076, 0.9622], ["O", 0.1445, 0.8249, 0.7236], ["O", 0.4886, 0.6145, 0.8702], ["O", 0.5957, 0.6771, 0.7765], ["Si", 0.0941, 0.0998, 0.9283], ["P", 0.3883, 0.2545, 0.947], ["O", 0.3335, 0.1358, 0.9677], ["O", 0.5144, 0.7767, 0.915], ["O", 0.2267, 0.8991, 0.6289], ["Si", 0.2178, 0.5514, 0.755], ["O", 0.3049, 0.5165, 0.665], ["Si", 0.8812, 0.1783, 0.843], ["O", 0.5604, 0.4518, 0.8986], ["O", 0.6277, 0.4592, 0.7827], ["O", 0.0604, 0.1709, 0.7892], ["O", 0.7873, 0.4847, 0.6666], ["O", 0.1452, 0.3156, 0.6301], ["O", 0.8084, 0.0852, 0.8142], ["O", 0.8669, 0.1727, 0.9631], ["O", 0.4855, 0.4402, 0.648], ["O", 0.6074, 0.7669, 0.7239], ["O", 0.6827, 0.8601, 0.6287], ["Si", 0.4597, 0.5747, 0.6526], ["Si", 0.2979, 0.1061, 0.7503], ["Si", 0.1569, 0.8308, 0.6904], ["O", 0.2779, 0.856, 0.8214], ["O", 0.7258, 0.331, 0.9645], ["O", 0.1326, 0.0433, 0.7507], ["Si", 0.1151, 0.7527, 0.8131], ["O", 0.3477, 0.1217, 0.7171], ["P", 0.396, 0.3528, 0.8359], ["O", 0.7606, 0.1772, 0.8616], ["O", 0.0571, 0.7285, 0.9142], ["O", 0.3023, 0.7137, 0.629], ["O", 0.4007, 0.6479, 0.9636], ["O", 0.3969, 0.2438, 0.8187], ["Si", 0.2112, 0.8227, 0.7557], ["O", 0.0482, 0.0006, 0.6275], ["O", 0.0396, 0.6953, 0.6736], ["Si", 0.4106, 0.6117, 0.8414], ["O", 0.5656, 0.6985, 0.6734], ["N", 0.2739, 0.7184, 0.7533], ["O", 0.4735, 0.616, 0.6193], ["O", 0.2434, 0.5185, 0.8387], ["P", 0.5447, 0.8007, 0.6963], ["O", 0.1366, 0.3725, 0.9622], ["Si", 0.369, 0.8526, 0.8481], ["O", 0.355, 0.5024, 0.9154], ["Si", 0.1822, 0.3536, 0.6629], ["O", 0.5598, 0.5113, 0.7335], ["N", 0.503, 0.2316, 0.9287], ["O", 0.785, 0.126, 0.6289], ["Si", 0.0187, 0.3097, 0.7164], ["N", 0.6123, 0.0544, 0.9121], ["O", 0.6083, 0.3101, 0.7342], ["Si", 0.9274, 0.5968, 0.65], ["O", 0.3088, 0.8587, 0.6772], ["O", 0.8501, 0.8371, 0.8632], ["O", 0.4525, 0.4013, 0.9591], ["O", 0.2573, 0.2651, 0.6748], ["O", 0.3233, 0.1602, 0.6346], ["O", 0.3859, 0.2664, 0.7612], ["Si", 0.5116, 0.1919, 0.7111], ["O", 0.0461, 0.028, 0.9583], ["Si", 0.0422, 0.1175, 0.7564], ["Si", 0.4255, 0.4724, 0.8891], ["O", 0.3568, 0.5434, 0.7443], ["O", 0.8741, 0.7086, 0.958], ["O", 0.9524, 0.1043, 0.8604], ["O", 0.8726, 0.0099, 0.761], ["O", 0.6038, 0.2606, 0.8803], ["O", 0.8499, 0.2062, 0.718], ["O", 0.2664, 0.2159, 0.926], ["O", 0.5067, 0.9696, 0.634], ["O", 0.3283, 0.988, 0.762], ["Si", 0.1744, 0.0072, 0.644], ["O", 0.636, 0.2982, 0.6277], ["O", 0.8871, 0.6872, 0.6288], ["O", 0.6863, 0.8994, 0.9563], ["O", 0.1499, 0.965, 0.6763], ["N", 0.4592, 0.5072, 0.8198], ["O", 0.0534, 0.325, 0.6826], ["Si", 0.2253, 0.786, 0.9064], ["O", 0.0665, 0.5892, 0.8165], ["O", 0.0411, 0.9954, 0.901], ["O", 0.4488, 0.77, 0.835], ["O", 0.7602, 0.4412, 0.9156], ["O", 0.5691, 0.0832, 0.7121], ["O", 0.0128, 0.7784, 0.833], ["P", 0.6067, 0.3463, 0.9064], ["Si", 0.9958, 0.2781, 0.9441], ["Si", 0.3788, 0.6485, 0.9304], ["O", 0.2539, 0.7673, 0.8724], ["Si", 0.6786, 0.3229, 0.6605], ["O", 0.1595, 0.8223, 0.9635], ["Si", 0.6119, 0.5776, 0.8003], ["Si", 0.8779, 0.7956, 0.8328]]}, "structure_after_r2scan": {"lattice_angstrom": [[9.567, 5.524, 0.0], [-9.567, 5.524, 0.0], [0.0, 0.0, 47.391]], "sites_fractional": [["Ga", 0.9996, 0.5007, 0.5937], ["Ga", 0.1707, 0.8324, 0.5894], ["Ga", 0.0045, 0.9984, 0.5915], ["Ga", 0.1646, 0.332, 0.5934], ["Ga", 0.3381, 0.6645, 0.5938], ["Ga", 0.337, 0.1707, 0.5915], ["Ga", 0.4992, 0.5094, 0.5904], ["Ga", 0.6701, 0.8305, 0.5917], ["Ga", 0.5064, 0.9998, 0.5908], ["Ga", 0.6689, 0.3325, 0.5917], ["Ga", 0.8392, 0.6659, 0.5927], ["Ga", 0.8322, 0.1621, 0.5927], ["N", 0.1682, 0.6651, 0.5786], ["N", 0.3404, 0.0048, 0.5789], ["N", 0.1706, 0.1686, 0.5788], ["N", 0.3253, 0.4961, 0.5775], ["N", 0.502, 0.832, 0.5784], ["N", 0.501, 0.3387, 0.5799], ["N", 0.6746, 0.668, 0.5781], ["N", 0.8394, 0.9995, 0.5784], ["N", 0.6675, 0.1651, 0.5778], ["N", 0.8331, 0.4976, 0.5783], ["N", 0.0047, 0.8326, 0.5778], ["N", 0.9977, 0.3317, 0.5802], ["Ga", 0.1666, 0.6653, 0.5376], ["Ga", 0.3348, 0.001, 0.5369], ["Ga", 0.1669, 0.1676, 0.5375], ["Ga", 0.3311, 0.4994, 0.537], ["Ga", 0.4997, 0.8324, 0.5373], ["Ga", 0.5004, 0.3345, 0.5376], ["Ga", 0.6687, 0.6675, 0.5372], ["Ga", 0.8343, 0.0002, 0.5375], ["Ga", 0.6672, 0.1664, 0.537], ["Ga", 0.8339, 0.5002, 0.5375], ["Ga", 0.9998, 0.8329, 0.537], ["Ga", 0.9997, 0.3334, 0.5383], ["N", 0.0, 0.5, 0.5237], ["N", 0.1667, 0.8333, 0.5237], ["N", 0.0, 0.0, 0.5237], ["N", 0.1667, 0.3333, 0.5237], ["N", 0.3333, 0.6667, 0.5237], ["N", 0.3333, 0.1667, 0.5237], ["N", 0.5, 0.5, 0.5237], ["N", 0.6667, 0.8333, 0.5237], ["N", 0.5, 0.0, 0.5237], ["N", 0.6667, 0.3333, 0.5237], ["N", 0.8333, 0.6667, 0.5237], ["N", 0.8333, 0.1667, 0.5237], ["Ga", 0.0, 0.5, 0.4824], ["Ga", 0.1667, 0.8333, 0.4824], ["Ga", 0.0, 0.0, 0.4824], ["Ga", 0.1667, 0.3333, 0.4824], ["Ga", 0.3333, 0.6667, 0.4824], ["Ga", 0.3333, 0.1667, 0.4824], ["Ga", 0.5, 0.5, 0.4824], ["Ga", 0.6667, 0.8333, 0.4824], ["Ga", 0.5, 0.0, 0.4824], ["Ga", 0.6667, 0.3333, 0.4824], ["Ga", 0.8333, 0.6667, 0.4824], ["Ga", 0.8333, 0.1667, 0.4824], ["N", 0.1667, 0.6667, 0.4689], ["N", 0.3333, 1.0, 0.4689], ["N", 0.1667, 0.1667, 0.4689], ["N", 0.3333, 0.5, 0.4689], ["N", 0.5, 0.8333, 0.4689], ["N", 0.5, 0.3333, 0.4689], ["N", 0.6667, 0.6667, 0.4689], ["N", 0.8333, 1.0, 0.4689], ["N", 0.6667, 0.1667, 0.4689], ["N", 0.8333, 0.5, 0.4689], ["N", 0.0, 0.8333, 0.4689], ["N", 1.0, 0.3333, 0.4689], ["Ga", 0.1667, 0.6667, 0.4276], ["Ga", 0.3333, 1.0, 0.4276], ["Ga", 0.1667, 0.1667, 0.4276], ["Ga", 0.3333, 0.5, 0.4276], ["Ga", 0.5, 0.8333, 0.4276], ["Ga", 0.5, 0.3333, 0.4276], ["Ga", 0.6667, 0.6667, 0.4276], ["Ga", 0.8333, 1.0, 0.4276], ["Ga", 0.6667, 0.1667, 0.4276], ["Ga", 0.8333, 0.5, 0.4276], ["Ga", 0.0, 0.8333, 0.4276], ["Ga", 1.0, 0.3333, 0.4276], ["N", 0.0, 0.5, 0.4141], ["N", 0.1667, 0.8333, 0.4141], ["N", 0.0, 0.0, 0.4141], ["N", 0.1667, 0.3333, 0.4141], ["N", 0.3333, 0.6667, 0.4141], ["N", 0.3333, 0.1667, 0.4141], ["N", 0.5, 0.5, 0.4141], ["N", 0.6667, 0.8333, 0.4141], ["N", 0.5, 0.0, 0.4141], ["N", 0.6667, 0.3333, 0.4141], ["N", 0.8333, 0.6667, 0.4141], ["N", 0.8333, 0.1667, 0.4141], ["Ga", 0.0, 0.5, 0.3728], ["Ga", 0.1667, 0.8333, 0.3728], ["Ga", 0.0, 0.0, 0.3728], ["Ga", 0.1667, 0.3333, 0.3728], ["Ga", 0.3333, 0.6667, 0.3728], ["Ga", 0.3333, 0.1667, 0.3728], ["Ga", 0.5, 0.5, 0.3728], ["Ga", 0.6667, 0.8333, 0.3728], ["Ga", 0.5, 0.0, 0.3728], ["Ga", 0.6667, 0.3333, 0.3728], ["Ga", 0.8333, 0.6667, 0.3728], ["Ga", 0.8333, 0.1667, 0.3728], ["N", 0.1667, 0.6667, 0.3593], ["N", 0.3333, 1.0, 0.3593], ["N", 0.1667, 0.1667, 0.3593], ["N", 0.3333, 0.5, 0.3593], ["N", 0.5, 0.8333, 0.3593], ["N", 0.5, 0.3333, 0.3593], ["N", 0.6667, 0.6667, 0.3593], ["N", 0.8333, 1.0, 0.3593], ["N", 0.6667, 0.1667, 0.3593], ["N", 0.8333, 0.5, 0.3593], ["N", 0.0, 0.8333, 0.3593], ["N", 1.0, 0.3333, 0.3593], ["H", 0.3333, 1.0, 0.3378], ["H", 0.1667, 0.1667, 0.3378], ["H", 0.3333, 0.5, 0.3378], ["H", 0.5, 0.8333, 0.3378], ["H", 0.6667, 0.6667, 0.3378], ["H", 0.6667, 0.1667, 0.3378], ["H", 0.8333, 0.5, 0.3378], ["H", 0.0, 0.8333, 0.3378], ["H", 1.0, 0.3333, 0.3378], ["Ga", 0.9971, 0.5051, 0.0013], ["Ga", 0.1672, 0.8359, 0.0018], ["Ga", 0.0025, 0.0041, 0.9973], ["Ga", 0.1586, 0.3379, 0.9995], ["Ga", 0.3379, 0.6639, 0.9993], ["Ga", 0.3303, 0.1637, 0.0059], ["Ga", 0.489, 0.489, 0.9979], ["Ga", 0.663, 0.8412, 0.9942], ["Ga", 0.4972, 0.0013, 0.0014], ["Ga", 0.6717, 0.3332, 0.0019], ["Ga", 0.8331, 0.6749, 0.9981], ["Ga", 0.8311, 0.1649, 0.0011], ["N", 0.1698, 0.6657, 0.0127], ["N", 0.331, 0.9968, 0.0161], ["N", 0.1633, 0.1718, 0.0134], ["N", 0.3305, 0.4945, 0.0137], ["N", 0.5, 0.8343, 0.0128], ["N", 0.5034, 0.3336, 0.014], ["N", 0.6583, 0.6659, 0.0086], ["N", 0.8326, 0.9959, 0.0123], ["N", 0.6655, 0.1645, 0.0148], ["N", 0.8331, 0.5087, 0.0139], ["N", 0.9993, 0.8381, 0.0135], ["N", 0.9939, 0.3379, 0.0146], ["Ga", 0.1677, 0.6662, 0.0545], ["Ga", 0.3333, 0.9985, 0.0562], ["Ga", 0.1638, 0.167, 0.0547], ["Ga", 0.3329, 0.4987, 0.0545], ["Ga", 0.501, 0.8334, 0.054], ["Ga", 0.5017, 0.335, 0.0552], ["Ga", 0.6653, 0.6673, 0.0527], ["Ga", 0.833, 0.9981, 0.0536], ["Ga", 0.6668, 0.166, 0.0553], ["Ga", 0.8337, 0.502, 0.0549], ["Ga", 0.9994, 0.8345, 0.0544], ["Ga", 0.9992, 0.3339, 0.0551], ["N", 0.0, 0.5, 0.0683], ["N", 0.1667, 0.8333, 0.0683], ["N", 0.0, 0.0, 0.0683], ["N", 0.1667, 0.3333, 0.0683], ["N", 0.3333, 0.6667, 0.0683], ["N", 0.3333, 0.1667, 0.0683], ["N", 0.5, 0.5, 0.0683], ["N", 0.6667, 0.8333, 0.0683], ["N", 0.5, 0.0, 0.0683], ["N", 0.6667, 0.3333, 0.0683], ["N", 0.8333, 0.6667, 0.0683], ["N", 0.8333, 0.1667, 0.0683], ["Ga", 0.0, 0.5, 0.1096], ["Ga", 0.1667, 0.8333, 0.1096], ["Ga", 0.0, 0.0, 0.1096], ["Ga", 0.1667, 0.3333, 0.1096], ["Ga", 0.3333, 0.6667, 0.1096], ["Ga", 0.3333, 0.1667, 0.1096], ["Ga", 0.5, 0.5, 0.1096], ["Ga", 0.6667, 0.8333, 0.1096], ["Ga", 0.5, 0.0, 0.1096], ["Ga", 0.6667, 0.3333, 0.1096], ["Ga", 0.8333, 0.6667, 0.1096], ["Ga", 0.8333, 0.1667, 0.1096], ["N", 0.1667, 0.6667, 0.1231], ["N", 0.3333, 1.0, 0.1231], ["N", 0.1667, 0.1667, 0.1231], ["N", 0.3333, 0.5, 0.1231], ["N", 0.5, 0.8333, 0.1231], ["N", 0.5, 0.3333, 0.1231], ["N", 0.6667, 0.6667, 0.1231], ["N", 0.8333, 1.0, 0.1231], ["N", 0.6667, 0.1667, 0.1231], ["N", 0.8333, 0.5, 0.1231], ["N", 0.0, 0.8333, 0.1231], ["N", 1.0, 0.3333, 0.1231], ["Ga", 0.1667, 0.6667, 0.1644], ["Ga", 0.3333, 1.0, 0.1644], ["Ga", 0.1667, 0.1667, 0.1644], ["Ga", 0.3333, 0.5, 0.1644], ["Ga", 0.5, 0.8333, 0.1644], ["Ga", 0.5, 0.3333, 0.1644], ["Ga", 0.6667, 0.6667, 0.1644], ["Ga", 0.8333, 1.0, 0.1644], ["Ga", 0.6667, 0.1667, 0.1644], ["Ga", 0.8333, 0.5, 0.1644], ["Ga", 0.0, 0.8333, 0.1644], ["Ga", 1.0, 0.3333, 0.1644], ["N", 0.0, 0.5, 0.1779], ["N", 0.1667, 0.8333, 0.1779], ["N", 0.0, 0.0, 0.1779], ["N", 0.1667, 0.3333, 0.1779], ["N", 0.3333, 0.6667, 0.1779], ["N", 0.3333, 0.1667, 0.1779], ["N", 0.5, 0.5, 0.1779], ["N", 0.6667, 0.8333, 0.1779], ["N", 0.5, 0.0, 0.1779], ["N", 0.6667, 0.3333, 0.1779], ["N", 0.8333, 0.6667, 0.1779], ["N", 0.8333, 0.1667, 0.1779], ["Ga", 0.0, 0.5, 0.2192], ["Ga", 0.1667, 0.8333, 0.2192], ["Ga", 0.0, 0.0, 0.2192], ["Ga", 0.1667, 0.3333, 0.2192], ["Ga", 0.3333, 0.6667, 0.2192], ["Ga", 0.3333, 0.1667, 0.2192], ["Ga", 0.5, 0.5, 0.2192], ["Ga", 0.6667, 0.8333, 0.2192], ["Ga", 0.5, 0.0, 0.2192], ["Ga", 0.6667, 0.3333, 0.2192], ["Ga", 0.8333, 0.6667, 0.2192], ["Ga", 0.8333, 0.1667, 0.2192], ["N", 0.1667, 0.6667, 0.2327], ["N", 0.3333, 1.0, 0.2327], ["N", 0.1667, 0.1667, 0.2327], ["N", 0.3333, 0.5, 0.2327], ["N", 0.5, 0.8333, 0.2327], ["N", 0.5, 0.3333, 0.2327], ["N", 0.6667, 0.6667, 0.2327], ["N", 0.8333, 1.0, 0.2327], ["N", 0.6667, 0.1667, 0.2327], ["N", 0.8333, 0.5, 0.2327], ["N", 0.0, 0.8333, 0.2327], ["N", 1.0, 0.3333, 0.2327], ["H", 0.3333, 1.0, 0.2542], ["H", 0.1667, 0.1667, 0.2542], ["H", 0.3333, 0.5, 0.2542], ["H", 0.5, 0.8333, 0.2542], ["H", 0.6667, 0.6667, 0.2542], ["H", 0.6667, 0.1667, 0.2542], ["H", 0.8333, 0.5, 0.2542], ["H", 0.0, 0.8333, 0.2542], ["H", 1.0, 0.3333, 0.2542], ["N", 0.314, 0.9367, 0.9173], ["O", 0.0903, 0.2349, 0.736], ["Si", 0.3401, 0.8422, 0.6451], ["O", 0.9715, 0.3153, 0.832], ["Si", 0.8332, 0.4097, 0.9422], ["Si", 0.0072, 0.7112, 0.9484], ["O", 0.9642, 0.5457, 0.959], ["O", 0.7061, 0.6287, 0.8232], ["O", 0.0645, 0.7667, 0.7806], ["O", 0.7423, 0.2199, 0.6739], ["Si", 0.7186, 0.1113, 0.6988], ["Si", 0.8894, 0.9587, 0.883], ["N", 0.5205, 0.243, 0.6792], ["Si", 0.4667, 0.0452, 0.9328], ["Si", 0.6736, 0.9804, 0.6442], ["O", 0.7631, 0.9387, 0.903], ["Si", 0.8837, 0.0176, 0.7951], ["O", 0.0193, 0.1921, 0.92], ["O", 0.1415, 0.4407, 0.7866], ["Si", 0.6383, 0.9095, 0.9247], ["O", 0.8655, 0.878, 0.8085], ["O", 0.9859, 0.5125, 0.6317], ["Si", 0.5238, 0.3721, 0.7534], ["N", 0.3187, 0.3261, 0.8661], ["Si", 0.0928, 0.4572, 0.8182], ["Si", 0.5062, 0.621, 0.7452], ["O", 0.0726, 0.455, 0.7333], ["N", 0.6794, 0.9554, 0.6813], ["O", 0.921, 0.3529, 0.9257], ["Si", 0.5984, 0.0992, 0.8776], ["Si", 0.4009, 0.2689, 0.6624], ["O", 0.231, 0.6487, 0.9235], ["O", 0.4703, 0.9953, 0.8575], ["O", 0.4912, 0.009, 0.9636], ["O", 0.1433, 0.8054, 0.7241], ["O", 0.4672, 0.6044, 0.8701], ["O", 0.5748, 0.6654, 0.7768], ["Si", 0.0796, 0.0907, 0.9283], ["P", 0.3758, 0.2456, 0.9468], ["O", 0.3254, 0.1283, 0.9679], ["O", 0.4996, 0.7645, 0.9159], ["O", 0.2248, 0.8861, 0.6299], ["Si", 0.1959, 0.535, 0.7575], ["O", 0.3228, 0.5111, 0.6687], ["Si", 0.865, 0.1598, 0.8425], ["O", 0.5439, 0.4402, 0.8984], ["O", 0.5981, 0.4409, 0.7832], ["O", 0.0511, 0.1387, 0.7915], ["O", 0.7864, 0.4724, 0.6687], ["O", 0.1579, 0.319, 0.6319], ["O", 0.7968, 0.0698, 0.8137], ["O", 0.859, 0.171, 0.9638], ["O", 0.4927, 0.4261, 0.6501], ["O", 0.5857, 0.7612, 0.7243], ["O", 0.6765, 0.8536, 0.6295], ["Si", 0.4718, 0.5623, 0.6535], ["Si", 0.2834, 0.0892, 0.7492], ["Si", 0.1544, 0.8184, 0.6905], ["O", 0.2461, 0.8387, 0.8233], ["O", 0.7159, 0.3285, 0.9649], ["O", 0.1174, 0.0278, 0.7478], ["Si", 0.0864, 0.7325, 0.8131], ["O", 0.3455, 0.0966, 0.7179], ["P", 0.3648, 0.3353, 0.8353], ["O", 0.7428, 0.1549, 0.8615], ["O", 0.0459, 0.7198, 0.9149], ["O", 0.3081, 0.7025, 0.6303], ["O", 0.3912, 0.6387, 0.9642], ["O", 0.3599, 0.2236, 0.8183], ["Si", 0.1912, 0.8094, 0.7574], ["O", 0.0473, 0.9921, 0.6288], ["O", 0.03, 0.6856, 0.6749], ["Si", 0.3881, 0.5997, 0.8411], ["O", 0.5868, 0.6845, 0.6747], ["N", 0.2481, 0.7004, 0.7641], ["O", 0.4808, 0.6041, 0.6211], ["O", 0.2201, 0.5106, 0.8407], ["P", 0.5538, 0.7887, 0.6926], ["O", 0.1267, 0.3685, 0.9626], ["Si", 0.3485, 0.8408, 0.8478], ["O", 0.3444, 0.4897, 0.9161], ["Si", 0.1943, 0.351, 0.6647], ["O", 0.5367, 0.4998, 0.7339], ["N", 0.492, 0.2234, 0.9287], ["O", 0.7867, 0.1229, 0.6298], ["Si", 0.0197, 0.3066, 0.7178], ["N", 0.5935, 0.0406, 0.9118], ["O", 0.5948, 0.2993, 0.7357], ["Si", 0.9201, 0.5876, 0.6506], ["O", 0.3052, 0.8414, 0.678], ["O", 0.829, 0.8182, 0.8639], ["O", 0.438, 0.3903, 0.9597], ["O", 0.2622, 0.256, 0.6769], ["O", 0.3226, 0.1489, 0.6357], ["O", 0.3643, 0.2498, 0.7601], ["Si", 0.5104, 0.1776, 0.7121], ["O", 0.037, 0.0248, 0.959], ["Si", 0.0356, 0.1067, 0.7573], ["Si", 0.4089, 0.4615, 0.8883], ["O", 0.3385, 0.5424, 0.7452], ["O", 0.8672, 0.7076, 0.9593], ["O", 0.9366, 0.0883, 0.8608], ["O", 0.8643, 0.0025, 0.7605], ["O", 0.5922, 0.2497, 0.8802], ["O", 0.8534, 0.1928, 0.7187], ["O", 0.253, 0.2041, 0.9261], ["O", 0.5057, 0.9645, 0.6358], ["O", 0.3055, 0.9727, 0.765], ["Si", 0.1741, 0.996, 0.6443], ["O", 0.6382, 0.2889, 0.6285], ["O", 0.8713, 0.674, 0.6305], ["O", 0.6743, 0.8934, 0.9568], ["O", 0.153, 0.9563, 0.6771], ["N", 0.43, 0.4912, 0.8198], ["O", 0.0674, 0.3246, 0.6851], ["Si", 0.2107, 0.7679, 0.9076], ["O", 0.0425, 0.5704, 0.8166], ["O", 0.0224, 0.9808, 0.902], ["O", 0.4293, 0.76, 0.8353], ["O", 0.7457, 0.4336, 0.9158], ["O", 0.5764, 0.0763, 0.7151], ["O", 0.9805, 0.751, 0.8335], ["P", 0.5937, 0.3373, 0.9057], ["Si", 0.9868, 0.2738, 0.9442], ["Si", 0.3658, 0.6338, 0.931], ["O", 0.2468, 0.7611, 0.8744], ["Si", 0.6783, 0.3119, 0.6611], ["O", 0.1506, 0.8166, 0.9637], ["Si", 0.5837, 0.5603, 0.8001], ["Si", 0.8466, 0.77, 0.8329]]}, "definitions": "The barrier for holes is the channel's valence edge less the insulator's, and that for electrons is the insulator's conduction edge less the channel's. By our own rule, the glass's valence edge passes over one filled level for every 20 anions, which in oxides usually puts it 0.2 to 0.7 eV under the highest, and with nitrogen can put it further. Its conduction edge passes over up to as many empty levels that are spread over fewer than ten atoms.", "run_times": ["r²SCAN and HSE06 on the channel's crystal (4 atoms): 11 s on 16 vCPUs (Intel Xeon).", "melt, quench and vibrations of the glass with PET-MAD, 6 runs (118 atoms): 2,451 to 3,202 s each on 4 vCPUs (AMD EPYC).", "r²SCAN relaxation of the glass in the DFT code, 5 runs (118 atoms): 135 to 715 s each on 16 vCPUs (AMD EPYC, Intel Xeon).", "levels of the glass in the DFT code, once with HSE06 and twice with dielectric-dependent PBE0, 5 runs (118 atoms): 357 to 1,189 s each on 16 vCPUs (AMD EPYC, Intel Xeon).", "r²SCAN relaxation of the glass in the DFT code, with no result: 418 s on 16 vCPUs (Intel Xeon).", "melt and quench of the insulator on the channel with PET-MAD, 10 runs (298 atoms): 1,027 to 4,419 s each on 16 vCPUs (AMD EPYC, Intel Xeon).", "r²SCAN relaxation of the stack in the DFT code, 10 runs (388 atoms): 448 to 1,323 s each on 16 vCPUs (AMD EPYC, Intel Xeon)."]}